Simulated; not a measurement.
{"formula": "RbMgSnTe3", "space_group": "P2_1/m", "property": "Mössbauer parameters", "of": {"nucleus": "119Sn"}, "method": {"name": "r²SCAN+rVV10", "program": "dft", "known_error": "In our tests its isomer shifts missed 27 measured ones by 0.12 mm/s on average, and its splittings were typically a quarter off, and too large for tin(II)."}, "notes": ["The parameters are for atoms at rest. Velocities are for the γ ray of 23.87 keV. The splitting has the sign of eQVzz, for the excited level's tabulated quadrupole moment Q of −132 mb (Stone, IAEA, INDC(NDS)-0833, 2021).", "The isomer shift is against CaSnO₃ or SnO₂, from the density at the nucleus by a straight line that is fitted to the measured shifts of 27 sites. How well it ranks similar crystals hasn't been tested.", "Spin–orbit coupling is left out, which can move the gradients at and beside Sn and Te. In our tests it moved some heavy elements' by next to nothing, and Bi's in Bi₂Se₃ by over half."], "structure": {"cell": {"a": 9.988, "b": 4.32, "c": 10.675, "beta": 108.08}, "sites": [["Rb", "2e", 0.214, 0.25, 0.2517], ["Mg", "2e", 0.084, 0.25, 0.6158], ["Sn", "2e", 0.6663, 0.25, 0.1144], ["Te", "2e", 0.1169, 0.25, 0.8854], ["Te", "2e", 0.5251, 0.25, 0.8312], ["Te", "2e", 0.7927, 0.25, 0.4688]], "relaxed_in": "r²SCAN+rVV10", "starting_structure": "a calculated one from the Alexandria database"}, "values": {"sites": {"Sn": {"isomer_shift_mm_per_s": 2.8, "quadrupole_splitting_mm_per_s": -0.11, "Vzz_1e21_V_per_m2": 1.28, "asymmetry": 0.19, "Vzz_axis": "at 55° to its shortest bond (to Te)"}}}, "ground_state": {"method": "r²SCAN+rVV10", "program": "dft", "energy_above_hull_meV_per_atom": 81, "magnetic_order": "none"}, "notes_on_the_results": {"notes": ["By Löwdin's projections, Sn's valence shell holds 1.69 s and 2.09 p electrons, of which the p orbital along the axis of Vzz holds 0.69 electrons, and the two across it 0.70 each on average. These counts move charge from anions to cations, so they compare only between sites with like neighbours, and to about 0.03 electron. In our tests an imbalance of under 0.2 electron followed the gradient poorly. In a few test crystals an s electron was worth about +3.6 mm/s of shift, and a p electron −0.4."]}, "run_times": {"this_property": ["r²SCAN+rVV10 single point with electric field gradients, 2 runs (12 atoms): 19 s (216 k-points) and 31 s (432 k-points) on 16 vCPUs (Intel Xeon).", "r²SCAN+rVV10 single point (12 atoms, 216 k-points): 30 s on 16 vCPUs (Intel Xeon).", "Together these used 21 vCPU-minutes."]}}